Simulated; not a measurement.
{"formula": "Zr2AgAl", "space_group": "Pmmm", "property": "optical response and colour of a metal", "method": {"name": "r²SCAN", "program": "dft", "known_error": "In our tests on 21 metals, its reflectance near 633 nm missed the measured one by 4 percentage points in the median, but by 19 to 28 in copper, TiN and AuAl₂, and in an earlier test by 38 in VN."}, "notes": ["The spectrum is that of independent particles, without local fields or spin–orbit coupling. The free electrons' damping isn't calculated, but taken as 0.1 eV. The transitions between bands are smeared by 0.1 eV, and their lifetimes, which would smooth peaks and dips, are left out.", "A reflectance is a flat surface's at normal incidence, and the colour is that of its mirror reflection in daylight. They and ε are means over polarisations. The film is free-standing and has that mean ε, and the sunlight is AM1.5G. The sphere is far smaller than the wavelength, and a value for a range is a mean over photon energy.", "r²SCAN puts the filled d bands of Ag too high, so any transitions from them begin too low, in a true metal by some tenths of an eV.", "The lowest plasmon is taken as the first energy at which ε₁ rises through zero with an ε₂ under 2, or under 5 if that zero is sharp. The strongest peak of energy loss can lie far higher. Over 8 eV ε₁ often grazes zero, so the plasmon can be many eV wide, and another zero could have counted. Its energy hasn't been tested against measurement."], "values": {"unscreened_plasma_energy_of_free_electrons_eV": 5.09, "least_unscreened_plasma_energy_over_polarisations_eV": 3.27, "polarisation_of_plasmon_and_onset": "along c", "lowest_plasmon_eV": 14.63, "interband_onset_eV": null, "reflectance_percent": {"450 nm": 49, "550 nm": 53, "633 nm": 55, "650 nm": 55}, "permittivity_at_633_nm": {"ε1": -3.2, "ε2": 16}, "interband_ε2": {"0.5 eV": 49, "0.75 eV": 35, "1 eV": 29, "1.25 eV": 25, "1.5 eV": 21, "2 eV": 16, "3 eV": 13, "5 eV": 7.5}, "plasmonic_quality_−ε1/ε2_at_633_nm": 0.19, "colour_CIELAB": {"L*": 78, "a*": 0, "b*": 4, "C*": 4}, "sunlight_absorbed_by_an_opaque_piece_percent": 40, "daylight_through_a_10_nm_film_percent": 28, "width_of_hyperbolic_range_eV": 0.0, "absorption_of_a_small_sphere_in_water_um2_per_um3": {"400 to 700 nm": 17, "700 to 1350 nm": 5.7}, "mean_interband_ε2_from_800_to_2500_nm": 30}, "structure": {"cell": {"a": 3.199, "b": 4.202, "c": 5.803}, "sites": [["Zr", "2q", 0, 0, 0.2527], ["Ag", "1f", 0.5, 0.5, 0], ["Al", "1h", 0.5, 0.5, 0.5]], "relaxed_in": "r²SCAN", "starting_structure": "a calculated one from the Alexandria database"}, "ground_state": {"method": "r²SCAN", "program": "dft", "energy_above_hull_meV_per_atom": 102, "magnetic_order": "none"}, "notes_on_the_results": {"notes": ["The free electrons' plasma energy is 5.09 eV (4.7 along a, 3.3 along b and 6.7 along c). The plasmon is given for light polarised along c, where the crystal conducts best. With the transitions between bands, the lowest plasmon lies at 14.63 eV, where that polarisation's ε₁ rises through zero and ε₂, with the free electrons' part, is 0.56.", "Up to 8 eV, the mean ε₂ of the transitions between bands has a local peak of 8.5 at 6.9 eV. For light polarised along c, the ε₂ of the transitions between bands is already over 1 at 0.3 eV, the lowest energy that is looked at, so no onset is given. A clear window, in which it stays under 1 just above the plasmon, is looked for only where the plasmon lies under 5 eV.", "At 633 nm, by axis, ε is 3.2 + 16i along a, −0.37 + 16i along b and −12 + 18i along c. Depending on the polarisation, it reflects 47% along a, 50% along b and 68% along c, a contrast of 21 points.", "The absorption of a small sphere of it in water has no strong, clear peak between 0.5 and 5 eV, but rises to 57 μm² per μm³ by 5 eV. The sphere's plasmon needs ε₁ near −3.5 and a small ε₂.", "From 4.11 eV to 7.04 eV, ε₁ is negative for one polarisation and positive for another, and that is the widest of several such stretches. But to count as hyperbolic it has to be larger in size than ε₂ in both, and no such range is 0.05 eV wide. Within that stretch it comes nearest at 6.40 eV, where ε is −0.30 + 6.7i along a, 3.0 + 6.3i along b and −2.9 + 7.0i along c."]}, "run_times": {"this_property": ["r²SCAN single point with independent-particle optics (4 atoms, 700 k-points, 175-point k-mesh for the optics, 58 bands, k·p interpolation between the k-points): 42 s on 4 vCPUs (Intel Xeon)."]}}